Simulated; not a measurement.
{"formula": "NdPdAs", "space_group": "P6_3/mmc", "property": "electric field gradients and quadrupole couplings", "method": {"name": "r²SCAN", "program": "our DFT code", "known_error": "In our tests on 74 crystals, 83 quadrupole couplings of various elements lay typically 10% from the measured ones, and within 25% four times in five, though small ones can be far off."}, "notes": ["The gradients are for atoms at rest. Vzz is the tensor's principal value of largest size. A coupling is the size of eQVzz/h, for the isotope's tabulated quadrupole moment Q (Stone, IAEA, INDC(NDS)-0833, 2021).", "In our tests on five metals of lanthanides with 4f in the core, each relaxed in both codes, our DFT code's and VASP's gradients at atoms other than the lanthanide and Pt differed by up to a quarter, and small ones and their asymmetries by more.", "Any hyperfine field from the 4f moments of Nd is left out.", "The remaining notes are on the crystal's structure and ground state.", "Nd is calculated as trivalent, with its 4f electrons held in the core, so their moment and levels are left out. Its PAW file is pslibrary's, regenerated with an added f projector that was set by agreement with VASP."], "structure": {"cell": {"a": 4.353, "c": 7.852}, "sites": [["Nd", "2a", 0, 0, 0], ["Pd", "2c", "1/3", "2/3", 0.25], ["As", "2d", "1/3", "2/3", 0.75]], "relaxed_in": "r²SCAN", "starting_structure": "a calculated one from the Materials Project"}, "values": {"sites": {"Nd": {"Vzz_1e21_V_per_m2": null}, "Pd": {"Vzz_1e21_V_per_m2": null}, "As": {"Vzz_1e21_V_per_m2": -6.89, "asymmetry": 0.0, "Vzz_axis": "along c", "isotope": "75As", "quadrupole_coupling_size_MHz": 51.8, "highest_NQR_line_MHz": 25.9}}}, "ground_state": {"method": "r²SCAN", "program": "our DFT code", "energy_above_hull_meV_per_atom": 0, "magnetic_order_without_4f_moments": "none"}, "notes_on_the_results": {"notes": ["In 10²¹ V/m², Vzz comes out as −0.42 (asymmetry 0.00) at Nd. That isn't given as a value, since the 4f electrons are frozen as a round shell, which leaves out their own gradient.", "In 10²¹ V/m², Vzz comes out as +15.6 (asymmetry 0.00) at Pd. That isn't given as a value, since it's what is left of large parts that cancel, on which our codes have disagreed.", "By Löwdin's projections, As's p orbital along the axis of Vzz holds 1.41 electrons, and the two across it 1.28 each on average. These counts move charge from anions to cations, so they compare only between sites with like neighbours, and to about 0.03 electron. In our tests an imbalance of under 0.2 electron followed the gradient poorly."]}, "run_times": {"this_property": ["Our DFT code, r²SCAN single point with electric field gradients (6 atoms, 3,971 k-points): 12 s on 16 vCPUs (AMD EPYC).", "Our DFT code, r²SCAN single point with electric field gradients (6 atoms, 1,800 k-points): 20 s on 4 vCPUs (AMD EPYC).", "Our DFT code, r²SCAN single point (6 atoms, 1,008 k-points): 20 s on 4 vCPUs (AMD EPYC).", "Together these used 5.9 vCPU-minutes."]}}